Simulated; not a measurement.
{"series": "Selective deposition: each precursor, with no inhibitor, on two surfaces. The first is bare Ru(10-10), and the second is amorphous SiO₂ with 4.1 OH per nm²", "what_changes": "the precursor", "about": "These values are gathered from the members' own records, and the series may have further members that aren't given here. A pair of members is compared in the methods that have both. The methods disagree on it if two put it in opposite orders, each by more than any stated margin, and it's otherwise too close to tell if one is within that margin. Signs are counted likewise. A percentage is null where the mean size is within the margin. Agreement between methods doesn't show that they're right.", "quantities": [{"quantity": "log₁₀ of the precursor's uptake on the first surface over that on the second, at 250 °C", "methods_and_checks": ["Plane-wave PAW DFT, on periodic slabs. Learned potentials quenched any glass and proposed the poses and paths, and r²SCAN+rVV10 refined the lowest, so it gives the structures, bond lengths and charges. The other functionals' energies are single points on those structures, with hybrids only where the slab has a gap. A lower pose or path may exist, and only a few sorts of first reaction were searched. Rates are by transition-state theory, with the precursor at 10 Pa, and some vibrations only estimated. They can't exceed the collisions, so methods that reach that limit agree whatever their barriers. The precursor's uptake is how often an empty site gains it for at least a second. Where the bound molecule stays that long, every collision is assumed to count, less any that a calculated saddle before that state turns back. Otherwise it's the collisions times the chance of its likeliest reaction that leaves its central atom there. It has a range where a product can fall back or carry that atom off, or where the whole molecule, if it ignored its neighbours, would fill most sites but leaves within a second, as the further step that uses that state up takes a second or no time. Where r²SCAN+rVV10 has a by-product leave within that second, its calculated exit is the further step, and gives no range. A method that gives a member such a range has no value for it, so the tallies leave it out, and can overstate the agreement. An H that splits off on a metal is assumed not to return. rev-vdW-DF2 and optB88-vdW are close kin, so their agreement shows little. A star marks what is bound to the surface, and ·H a molecule or ligand that has taken up a hydrogen. This method's transition states missed our check against measurements: r²SCAN+rVV10 put 18 of 19, mostly of small molecules on silicon and metals, lower against the gas than experiments do, and was off by 0.38 eV on average (76% of their mean size, or 3.7 decades in a rate at 250 °C), and rev-vdW-DF2 by 0.30 eV (59%). A second check judged r²SCAN+rVV10's mean errors by pass marks that we fixed beforehand. Its measurements are mostly of small molecules, and its desorptions mostly of weakly bound ones, near 200 K. The 55 free-energy barriers to desorption from metals were 22% off, mostly too high, which passes, but is no better than guessing one value for all (rev-vdW-DF2 was 30% off, mostly too low, and misses). Without Au and Ag r²SCAN+rVV10's error is 32%, which would miss. The 31 on bare oxides and graphite were 18% off, which passes (rev-vdW-DF2 was 29% off, and misses). The 20 prefactors of desorption were 1.5 decades off, mostly too high, which only just passes, but is no better than guessing one value for all. The 16 free-energy barriers to a first reaction on metals were 26% off, mostly too low, which misses (rev-vdW-DF2 was 26% off, mostly too low, and misses). The 14 free-energy barriers to a layer's decomposition on metals were 51% off, mostly too high, which misses, and is no better than guessing one value for all (rev-vdW-DF2 was 50% off, and misses). The worst was four times too high, in a perfect layer that left its fragments no free site, and 3 more layers gave no value. The 10 chances that a precursor reacts at a collision were 4.2 decades off, too high in 8, which misses, and is no better than guessing one value for all (rev-vdW-DF2 was 4.0 decades off, too high in 8, and misses). About half of those references are our estimates from the dose that saturates a face, whereas the calculation is for its best site. The 12 chances that H₂ or CH₄ reacts at a collision with a metal were 1.6 decades off, too high in 12, which passes (rev-vdW-DF2 was 1.0 decades off, too high in 10, and passes). The 43 full layers' densities were 27% off, which misses. On metals the outcome was right for 42 of 43 molecules that react on heating, and 18 of 27 that leave whole, which misses. Another 5 of its slowest cases hadn't ended. No rate was checked for a precursor of Mo, Ru or Hf, on a native oxide, or for any precursor on a layer. Such calculations failed our test of whether they predict a measured selectivity. A kinetic rule, which we fixed beforehand, turned their energies into a call of growth on one surface, on the other, or with no selectivity. It was right for 22 of 50 published cases (44%), where always saying “no selectivity” is right for 25. Of the 25 selective cases it got 6 and had 3 backwards, and it called 9 of the other 25 selective. Where all the functionals agreed it was right for 19 of 38. On 24 further cases it got 11, as does that same guess. This tests the slabs, the energies and that rule together, and says nothing of any one energy's accuracy. The simpler comparisons of rates that are given here weren't tested themselves, and neither they nor the methods' agreement should be read as a forecast of whether or where a film grows. Each surface is one small, ideal patch, which is taken to stay as it is. A rate is that of the most reactive site that was found, however scarce, so a face with few such sites can seem as reactive as one with many. Steps, grain boundaries, dirt, later reactions, the precursor's decomposition in the gas and the growth of nuclei are left out, so a ratio of first steps' rates isn't a film's selectivity."], "members": [{"member": "HfCl₄ [hafnium tetrachloride]", "note": "By r²SCAN+rVV10, on Ru(10-10) the precursor binds by 4.4 eV and stays, and is assumed to be taken up at every collision, which is an upper limit, as any barrier on its way in is left out. On SiO₂ the precursor is taken up by reacting (O–H* + HfCl₄ → O–HfCl₃* + HCl), at about 10^4 s⁻¹. Its calculated uptake is within tenfold on the two by all 3 methods. It's over 1 s⁻¹ on both by all 3 methods.", "r²SCAN+rVV10": 0.0, "rev-vdW-DF2": 0.4, "optB88-vdW": 0.0}, {"member": "MoCl₅ [molybdenum pentachloride]", "note": "By r²SCAN+rVV10, on Ru(10-10) the precursor binds by 7.4 eV and stays, and is assumed to be taken up at every collision, which is an upper limit, as any barrier on its way in is left out. On SiO₂ the precursor is taken up by reacting (O–H* + MoCl₅ → O–MoCl₄* + HCl), at about 10^3 s⁻¹. Its calculated uptake is at least tenfold faster on Ru(10-10) by r²SCAN+rVV10 and rev-vdW-DF2, but within tenfold on the two by optB88-vdW. It's over 1 s⁻¹ on both by all 3 methods. Its reaction on SiO₂ has these doubts. Another proposed path, which might be lower, came to nothing in DFT.", "r²SCAN+rVV10": 1.0, "rev-vdW-DF2": 2.0, "optB88-vdW": 0.0}, {"member": "MoOCl₄ [tetrachlorooxomolybdenum]", "note": "By r²SCAN+rVV10, on Ru(10-10) the precursor binds by 6.3 eV and stays, and is assumed to be taken up at every collision, which is an upper limit, as any barrier on its way in is left out. On Ru(10-10) its bound state already has a bond far longer than in the gas, and so is partly reacted. On SiO₂ the precursor is taken up by reacting (O–H* + MoOCl₄ → O–MoOCl₃* + HCl), at about 10^1 s⁻¹. On SiO₂ that reaction may have an easier way than the one that is given, so the rate may be too low. Its calculated uptake is at least tenfold faster on Ru(10-10) by all 3 methods. It's over 1 s⁻¹ on both by all 3 methods. Its binding on Ru(10-10) has these doubts. The bound molecule has a bond far longer than in the gas (Mo–O, by 21%), so it's only loosely called whole. Its reaction on SiO₂ has these doubts. Its top is that of an earlier step, on the one way that DFT traced back from its path's start, and another way might be lower.", "r²SCAN+rVV10": 2.7, "rev-vdW-DF2": 3.6, "optB88-vdW": 2.4}, {"member": "Ru(tmm)(CO)₃ [tricarbonyl(trimethylenemethane)ruthenium]", "note": "By r²SCAN+rVV10, on Ru(10-10) the precursor binds by 5.1 eV and stays, and is assumed to be taken up at every collision, which is an upper limit, as any barrier on its way in is left out. On Ru(10-10) its bound state already has a bond far longer than in the gas, and so is partly reacted. On SiO₂ the precursor is taken up by reacting (O–H* + Ru(tmm)(CO)₃ → O–Ru(CO)₃(tmm·H)*), at about 10^-4 s⁻¹. Its calculated uptake is at least tenfold faster on Ru(10-10) by all 3 methods. Its binding on Ru(10-10) has these doubts. The bound molecule comes within 2.8 Å of its periodic image, so its energy includes that contact. The bound molecule has a bond far longer than in the gas (Ru–C, by 80%), so it's only loosely called whole. Its binding, and the barriers that count from it, are those of a molecule that has already opened or partly come apart. The search for poses also met a reacted state (Ru(tmm)(CO)₃ → RuC₆H₆O₂* + CO*) at about -5.8 eV in r²SCAN+rVV10, below the bound molecule and every product on the surface that is given. No path to it is given, so the molecule may be held more firmly than these values and rates suggest. Its reaction on SiO₂ has these doubts. Its reaction energy is that of a lower form of the product, to which no way was calculated.", "r²SCAN+rVV10": 8.0}, {"member": "RuO₄ [ruthenium tetroxide]", "note": "By r²SCAN+rVV10, on Ru(10-10) the precursor binds by 7.8 eV and stays, and is assumed to be taken up at every collision, which is an upper limit, as any barrier on its way in is left out. On Ru(10-10) its bound state already has a bond far longer than in the gas, and so is partly reacted. On SiO₂ the precursor is taken up by reacting (O–H* + RuO₄ → O–RuO₃(OH)*), at under 10^-10 s⁻¹, or at about 10^-6 s⁻¹ if that product, which can fall back, is used up at once. Its calculated uptake is at least tenfold faster on Ru(10-10) by all 3 methods. Its binding on Ru(10-10) has these doubts. The bound molecule has a bond far longer than in the gas (Ru–O, by 23%), so it's only loosely called whole."}], "agreement": {"margin": 1.0, "all methods": {"on_each_member's_sign": {"agree": 1, "disagree": 0, "too_close_to_tell": 2}, "on_each_pair's_order": {"agree": 2, "disagree": 0, "too_close_to_tell": 1}}, "rev-vdW-DF2 against r²SCAN+rVV10": {"on_each_member's_sign": {"agree": 1, "disagree": 0, "too_close_to_tell": 2}, "on_each_pair's_order": {"agree": 2, "disagree": 0, "too_close_to_tell": 1}, "mean_difference": 0.767, "mean_absolute_difference_as_percent_of_the_mean_size": 62.2, "mean_absolute_difference_in_changes_between_members_as_percent_of_their_mean_size": 22.2}, "optB88-vdW against r²SCAN+rVV10": {"on_each_member's_sign": {"agree": 1, "disagree": 0, "too_close_to_tell": 2}, "on_each_pair's_order": {"agree": 2, "disagree": 0, "too_close_to_tell": 1}, "mean_difference": -0.433, "mean_absolute_difference_as_percent_of_the_mean_size": 35.1, "mean_absolute_difference_in_changes_between_members_as_percent_of_their_mean_size": 37.0}}}, {"quantity": "the precursor's binding energy on the first clean surface less that on the second, in eV, which is negative where the first binds it more strongly", "methods_and_checks": ["Plane-wave PAW DFT, on periodic slabs. Learned potentials quenched any glass and proposed the poses and paths, and r²SCAN+rVV10 refined the lowest, so it gives the structures, bond lengths and charges. The other functionals' energies are single points on those structures, with hybrids only where the slab has a gap. A lower pose or path may exist, and only a few sorts of first reaction were searched. This method's transition states missed our check against measurements: r²SCAN+rVV10 put 18 of 19, mostly of small molecules on silicon and metals, lower against the gas than experiments do, and was off by 0.38 eV on average (76% of their mean size, or 3.7 decades in a rate at 250 °C), and rev-vdW-DF2 by 0.30 eV (59%). A second check judged r²SCAN+rVV10's mean errors by pass marks that we fixed beforehand. Its measurements are mostly of small molecules, and its desorptions mostly of weakly bound ones, near 200 K. The 55 free-energy barriers to desorption from metals were 22% off, mostly too high, which passes, but is no better than guessing one value for all (rev-vdW-DF2 was 30% off, mostly too low, and misses). Without Au and Ag r²SCAN+rVV10's error is 32%, which would miss. The 31 on bare oxides and graphite were 18% off, which passes (rev-vdW-DF2 was 29% off, and misses). The 20 prefactors of desorption were 1.5 decades off, mostly too high, which only just passes, but is no better than guessing one value for all. The 16 free-energy barriers to a first reaction on metals were 26% off, mostly too low, which misses (rev-vdW-DF2 was 26% off, mostly too low, and misses). The 14 free-energy barriers to a layer's decomposition on metals were 51% off, mostly too high, which misses, and is no better than guessing one value for all (rev-vdW-DF2 was 50% off, and misses). The worst was four times too high, in a perfect layer that left its fragments no free site, and 3 more layers gave no value. The 10 chances that a precursor reacts at a collision were 4.2 decades off, too high in 8, which misses, and is no better than guessing one value for all (rev-vdW-DF2 was 4.0 decades off, too high in 8, and misses). About half of those references are our estimates from the dose that saturates a face, whereas the calculation is for its best site. The 12 chances that H₂ or CH₄ reacts at a collision with a metal were 1.6 decades off, too high in 12, which passes (rev-vdW-DF2 was 1.0 decades off, too high in 10, and passes). The 43 full layers' densities were 27% off, which misses. On metals the outcome was right for 42 of 43 molecules that react on heating, and 18 of 27 that leave whole, which misses. Another 5 of its slowest cases hadn't ended. No rate was checked for a precursor of Mo, Ru or Hf, on a native oxide, or for any precursor on a layer. These are calculated steps on ideal slabs, and no forecast of whether or where a film grows, even where the methods agree. A rule that we built on such steps called 22 of 50 published cases of selective deposition rightly (44%), where always saying “no selectivity” gets 25."], "members": [{"member": "HfCl₄ [hafnium tetrachloride]", "r²SCAN+rVV10": -3.03, "rev-vdW-DF2": -2.9, "optB88-vdW": -2.59}, {"member": "MoCl₅ [molybdenum pentachloride]", "r²SCAN+rVV10": -6.28, "rev-vdW-DF2": -6.07, "optB88-vdW": -5.61}, {"member": "MoOCl₄ [tetrachlorooxomolybdenum]", "note": "Its binding on Ru(10-10) has these doubts. The bound molecule has a bond far longer than in the gas (Mo–O, by 21%), so it's only loosely called whole.", "r²SCAN+rVV10": -5.36, "rev-vdW-DF2": -5.07, "optB88-vdW": -4.77}, {"member": "Ru(tmm)(CO)₃ [tricarbonyl(trimethylenemethane)ruthenium]", "note": "Its binding on Ru(10-10) has these doubts. The bound molecule comes within 2.8 Å of its periodic image, so its energy includes that contact. The bound molecule has a bond far longer than in the gas (Ru–C, by 80%), so it's only loosely called whole. Its binding, and the barriers that count from it, are those of a molecule that has already opened or partly come apart. The search for poses also met a reacted state (Ru(tmm)(CO)₃ → RuC₆H₆O₂* + CO*) at about -5.8 eV in r²SCAN+rVV10, below the bound molecule and every product on the surface that is given. No path to it is given, so the molecule may be held more firmly than these values and rates suggest.", "r²SCAN+rVV10": -4.28, "rev-vdW-DF2": -3.94, "optB88-vdW": -3.31}, {"member": "RuO₄ [ruthenium tetroxide]", "note": "Its binding on Ru(10-10) has these doubts. The bound molecule has a bond far longer than in the gas (Ru–O, by 23%), so it's only loosely called whole.", "r²SCAN+rVV10": -7.12, "rev-vdW-DF2": -6.64, "optB88-vdW": -6.41}], "agreement": {"margin": 0.05, "all methods": {"on_each_member's_sign": {"agree": 5, "disagree": 0}, "on_each_pair's_order": {"agree": 10, "disagree": 0}}, "rev-vdW-DF2 against r²SCAN+rVV10": {"on_each_member's_sign": {"agree": 5, "disagree": 0}, "on_each_pair's_order": {"agree": 10, "disagree": 0}, "mean_difference": 0.29, "mean_absolute_difference_as_percent_of_the_mean_size": 5.6, "mean_absolute_difference_in_changes_between_members_as_percent_of_their_mean_size": 8.2}, "optB88-vdW against r²SCAN+rVV10": {"on_each_member's_sign": {"agree": 5, "disagree": 0}, "on_each_pair's_order": {"agree": 10, "disagree": 0}, "mean_difference": 0.676, "mean_absolute_difference_as_percent_of_the_mean_size": 13.0, "mean_absolute_difference_in_changes_between_members_as_percent_of_their_mean_size": 11.6}}}]}